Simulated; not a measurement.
{"formula": "FePdAgAu", "space_group": "P4mm", "property": "plasma frequency and Fermi velocity", "method": {"name": "r²SCAN", "program": "The DFT code and BoltzTraP2 26.3.1", "known_error": "In our tests on 28 metals, its plasma frequencies missed the measured ones by 13% in the median and were mostly too high, most of all in the magnets Fe and FeSn, at 1.7 and 2.6 times the measured."}, "notes": ["BoltzTraP2 interpolated the bands from 300 irreducible k-points. The sums over the Fermi surface are at 300 K, without spin–orbit coupling. The plasma frequency is Drude's, unscreened. All electrons are taken to have one mean free path λ, which isn't calculated. Correlations that make electrons heavier are left out.", "These are the figures of the magnetic order that is given, and can change much with that order.", "The remaining notes are on the crystal's structure and ground state.", "r²SCAN puts the magnetic metals Cr, Fe and Co too low in energy beside many of their compounds, so one that has been made can seem unstable, most of all where that element is among its competing phases.", "r²SCAN can give a metal moments that are too large, or that the real one lacks, and can choose the wrong order."], "structure": {"cell": {"a": 2.824, "c": 7.806}, "sites": [["Fe", "1a", 0, 0, 0], ["Pd", "1b", 0.5, 0.5, 0.2182], ["Ag", "1a", 0, 0, 0.4812], ["Au", "1b", 0.5, 0.5, 0.759]], "relaxed_in": "r²SCAN", "starting_structure": "a calculated one from the Alexandria database"}, "values": {"plasma_frequency_eV": 6.07, "rms_fermi_velocity_1e5_m_per_s": 6.31, "resistivity_times_mean_free_path_1e-16_ohm_m2": 11.0, "lowest_plasma_frequency_eV": 5.98, "highest_plasma_frequency_eV": 6.11, "resistivity_times_mean_free_path_along_best_axis_1e-16_ohm_m2": 10.1, "resistivity_times_mean_free_path_along_worst_axis_1e-16_ohm_m2": 13.4, "spin_polarisation_of_current_percent": 60}, "ground_state": {"method": "r²SCAN", "program": "dft", "energy_above_hull_meV_per_atom": 60, "magnetic_order": "ferromagnetic"}, "notes_on_the_results": {"notes": ["The plasma frequency is 6.11 eV in the ab plane and 5.98 along c, with a root mean square of 6.07.", "The resistivity times λ is 10.1 × 10⁻¹⁶ Ω m² in the ab plane and 13.4 along c, with a harmonic mean of 11.0.", "The mean plasma frequency is 5.42 eV for the majority spin and 2.72 eV for the minority spin, which add in squares. In these sums the two spins have 0.12 and 0.43 states per eV and atom, with root-mean-square velocities of 12.0 and 3.20 × 10⁵ m/s. With one relaxation time, the current's spin polarisation is 60%, in favour of the majority spin."]}, "run_times": {"this_property": ["r²SCAN single point with band energies, 3 runs (4 atoms, 4,624 k-points, spin-polarised): from 14 s (bands at 126 k-points) to 29 s (bands at 320 k-points) on 16 vCPUs (AMD EPYC), summing to 64 s.", "BoltzTraP2, band interpolation and Boltzmann transport, 2 runs (4 atoms, 11 bands): 28 s (300 irreducible k-points) and 30 s (126 irreducible k-points) on 4 vCPUs (AMD EPYC).", "Together these used 21 vCPU-minutes."]}}